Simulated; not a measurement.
{"formula": "C12H11NO4", "space_group": "P-1", "property": "Bader charges", "method": {"name": "r²SCAN+rVV10, with Bader's analysis of the density", "program": "our DFT code", "known_error": "In our tests on over 100 crystals, our DFT code's and VASP's mean charges of an element differed by 0.01 e in the median, and by about 0.3 e at most, in perchlorates, where our DFT code's match a calculation with all the electrons."}, "notes": ["Sites are numbered by element in the order of the structure's list, and are given only where an element's atoms differ by 0.05 e or more.", "A Bader charge is not an oxidation state: in a salt it's usually smaller, and in an alloy it also counts how the atoms share the space.", "Our own script averages the atoms' charges, and gives any maximum of the density on a bond between two like atoms of a non-metal or metalloid to those atoms.", "The remaining notes are on the crystal's structure and ground state.", "In a crystal of molecules, the gap in r²SCAN+rVV10 was typically 35 to 45% narrower than by G₀W₀ in our tests."], "structure": {"cell": {"a": 6.877, "b": 8.542, "c": 8.954, "alpha": 90.59, "beta": 104.61, "gamma": 91.59}, "sites": [["C", "2i", 0.1651, 0.2315, 0.4089], ["C", "2i", 0.1737, 0.3507, 0.286], ["C", "2i", 0.2045, 0.3211, 0.5554], ["C", "2i", 0.2158, 0.2776, 0.7054], ["C", "2i", 0.226, 0.0693, 0.3925], ["C", "2i", 0.2455, 0.4764, 0.521], ["C", "2i", 0.2556, 0.9186, 0.011], ["C", "2i", 0.2689, 0.3921, 0.8223], ["C", "2i", 0.2485, 0.636, 0.2864], ["C", "2i", 0.3015, 0.591, 0.6354], ["C", "2i", 0.3125, 0.5455, 0.7868], ["C", "2i", 0.3112, 0.0256, 0.2598], ["H", "2i", 0.1333, 0.8547, 0.9317], ["H", "2i", 0.1823, 0.6189, 0.1631], ["H", "2i", 0.1834, 0.1571, 0.7308], ["H", "2i", 0.2729, 0.3627, 0.9404], ["H", "2i", 0.2916, 0.0091, 0.4995], ["H", "2i", 0.1692, 0.7277, 0.3296], ["H", "2i", 0.299, 0.0237, 0.9581], ["H", "2i", 0.3359, 0.7112, 0.6112], ["H", "2i", 0.3557, 0.6328, 0.8787], ["H", "2i", 0.3868, 0.847, 0.0512], ["H", "2i", 0.4076, 0.6694, 0.3068], ["O", "2i", 0.0202, 0.1049, 0.3667], ["O", "2i", 0.145, 0.3249, 0.148], ["O", "2i", 0.1773, 0.9628, 0.1405], ["O", "2i", 0.4901, 0.0426, 0.2698], ["N", "2i", 0.2226, 0.4914, 0.3618]], "relaxed_in": "r²SCAN+rVV10", "starting_structure": "a measured one from the Crystallography Open Database"}, "values": {"mean_charges_e": {"C": 0.42, "H": 0.08, "O": -1.14, "N": -1.33}, "charges_of_unlike_sites_e": {"C1": 0.4, "C2": 1.54, "C3": -0.02, "C4": -0.03, "C5": 0.41, "C6": 0.33, "C7": 0.4, "C8": -0.04, "C9": 0.34, "C10": -0.01, "C11": -0.03, "C12": 1.7, "H1": 0.12, "H2": 0.09, "H3": 0.08, "H4": 0.1, "H5": 0.14, "H6": 0.05, "H7": 0.06, "H8": 0.09, "H9": 0.06, "H10": 0.04, "H11": 0.05, "O1": -0.96, "O2": -1.22, "O3": -1.14, "O4": -1.23}, "mean_basin_volumes_Å3": {"C": 8.8, "H": 6.4, "O": 16.6, "N": 10.9}}, "ground_state": {"method": "r²SCAN+rVV10", "program": "our DFT code", "energy_above_hull_meV_per_atom": 259, "magnetic_order": "none"}, "notes_on_the_results": {"notes": ["The remaining notes are on the crystal's structure and ground state.", "Its volume ends 7% smaller than in the measured structure from which it began. The calculation leaves out thermal and zero-point expansion."]}, "run_times": {"this_property": ["Our DFT code, r²SCAN+rVV10 single point with Bader charges (56 atoms, 72 k-points): 51 s on 16 vCPUs (AMD EPYC)."]}}